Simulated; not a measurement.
{"material": "amorphous SiO₂/largely crystalline HfO₂ with an oxide layer of 75% Al and 25% Ga", "family": "dipole layers between amorphous silica and largely crystalline hafnia", "design": {"dopant": "Ga", "codopant": "Al", "share": 75}, "added_cations_1e14_per_cm2": {"Al": 5.44, "Ga": 1.81}, "method": "Learned potentials made this structure. NEP89 quenched the two films, and PET-MAD relaxed them, and then, with every mass set to 25 u, melted the middle of the stack at 5000 K, held it at 3200 K for 4.5 ps, cooled it to 1400 K in 9 ps and then to 100 K, and relaxed it. r²SCAN in our DFT code at 500 eV (PAW, Γ point, dipole correction) then relaxed it for up to 12 steps, towards 0.12 eV/Å. Atoms tagged 0 stayed where the potentials put them, and those tagged 2 moved as one body. The undoped stacks' and crystalline oxides' values were calculated beforehand in our DFT code, with the same PAW files. A threshold shift is the vacuum step of a blank, which is the same stack with a layer of HfO₂, less this stack's.", "check_against_measurements": {"summary": "This method missed its check against measured shifts twice. At first, against the stack with no layer, only three of La, Al, Y, Mg and Sc had the right sign, where four were asked. The blank was brought in after that, and Ti, Ta, Sr and three lanthanides were tried, the last with Y standing in for them in the melt. Differences between layers were then 0.32 V off (root mean square), where 0.25 was allowed and predicting no change gives 0.44. Against the blank, ten of the 11 shifts were too negative, and two of the three measured as positive weren't reproduced. The most negative shift was about twice the largest reported for it, and for the four new elements with negative measured shifts, differences were no better than predicting none. So the check supports a large change's direction, and not its size. Most measured doses are unknown, and two values are inferred from abstracts. The other elements, and the gap, thickness and energy, are unchecked.", "properties": {"threshold shift": {"bar": "missed, with differences between layers 0.32 V off, where 0.25 was allowed and predicting no change gives 0.44, and two of three measured positive shifts not reproduced", "least_change_taken_as_resolved": "0.75 V"}}}, "limits": "There is no silicon channel, gate metal or fixed charge, and the layer was put at the interface by hand. The potentials have no explicit long-range electrostatics. PET-MAD's energies favour large dipoles more than r²SCAN's do, so it probably exaggerates differences between layers. The slab's free faces can set its gap. The melt's height is fixed by an assumed volume for each oxide, which the added thickness mostly repeats.", "zero_of_the_shifts": "The blank only adds HfO₂ to HfO₂, which should shift nothing, yet its vacuum step lies 0.26 ± 0.05 V from that of the stack with no layer, for an unknown cause. So the zero of these shifts is unsure by about that much, and those from the blank were mostly more negative than the measured ones.", "cells": 128, "threshold_shift_V": {"mean": 0.193, "standard_error": 0.076}, "added_thickness_angstrom": {"mean": 1.978, "standard_error": 0.021}, "slab_gap_r2SCAN_plus_HSE06_opening_eV": {"mean": 4.942, "standard_error": 0.057}, "energy_per_cation_from_crystalline_oxide_eV": {"mean": 0.378, "standard_error": 0.031}, "single_cells_shifts_V": [1.09, 0.96, -0.95, 0.08, -0.53, 1.22, 0.73, -1.34, -0.21, -0.09, -0.23, 1.11, 1.59, 0.68, 0.64, 0.22, -1.21, -0.41, 1.1, -1.58, 0.29, 1.48, -0.06, 0.88, -0.01, 2.46, -0.18, 0.29, 0.54, -2.12, 0.3, 1.16, -0.24, 0.28, 0.68, -0.67, -0.73, 0.52, -0.25, -1.19, 1.38, 0.08, 0.65, 0.33, 0.05, 0.77, 0.44, 0.9, -0.39, -0.02, -0.83, 0.46, 1.47, 0.29, 1.74, 0.7, -0.47, 0.59, 1.08, 1.69, -0.07, -0.92, 0.45, 0.15, 0.64, 1.02, -0.93, 0.07, -0.55, 1.35, -0.11, 1.82, 1.14, -1.72, 0.59, -0.02, -0.18, -0.31, -0.94, -0.52, -0.55, 2.25, 0.52, -1.1, -0.45, -0.65, -0.24, -0.18, -1.09, 0.2, 0.41, 1.06, 2.33, 0.5, 0.3, 0.46, -0.76, -0.29, 0.97, -1.03, -1.16, -1.4, 1.1, -0.59, 0.4, -0.2, -0.24, 0.16, -0.11, -0.2, 0.68, -0.25, 0.95, 0.48, 1.2, -0.31, -1.16, 0.02, 0.55, 0.26, 0.77, 0.13, 1.05, 1.04, -0.21, 0.51, -0.17, 0.59], "report": "Means over 128 cells, each ± its standard error. Learned potentials melted, quenched and relaxed them, and r²SCAN relaxed their middles further.\nThreshold shift from the blank: +0.19 ± 0.08 V. Single cells scatter by 0.86 V, with quartiles of −0.29, +0.21 and +0.70 V.\nThat is a dipole of +0.07 ± 0.03 D for each added cation, counted positive where the hafnia's side is positive.\nFrom the stack with no layer, the shift would be +0.46 ± 0.08 V. The check against measurements didn't settle which zero is better.\nFormal ionic charges on the same atoms, with no electronic screening, would give −0.01 ± 0.27 V from the blank.\nIn 4 of the cells, HSE06 at fixed atoms moves the shift by +0.00 ± 0.01 V. That isn't included.\nMeasured with Al alone, in other stacks: +40 mV for each 10¹⁴/cm² (Suarez-Segovia et al., IEEE Electron Device Letters), and +0.12 V for 0.56 nm of its oxide (Zheng et al., IEEE Transactions on Electron Devices, 2022).\nNo measured shift was compared for Ga.\nAl: effective coordination number 4.1, with Al–O bonds of 1.79 Å. Of its oxygens, 37% also bind Si and 61% Hf. Its depths have a standard deviation of 1.6 Å.\nGa: effective coordination number 4.0, with Ga–O bonds of 1.87 Å. Of its oxygens, 32% also bind Si and 60% Hf. Its depths have a standard deviation of 2.0 Å.\nAgainst the stack with no layer, Si–O–Si bridges change by −1.9 ± 0.2 a cell, and oxygens on just one Si by +3.9 ± 0.3. Against the blank, whose HfO₂ itself opens about two bridges, they change by +0.1 ± 0.2 and −0.2 ± 0.4.\nThickness added to the stack with no layer: +1.98 ± 0.02 Å. The melt was held 1.95 Å taller, by an assumed 26.9 Å³ for each added cation with its oxygen, so this thickness mostly repeats an input.\nGap of the whole slab: 4.94 ± 0.06 eV, against 5.09 in the blank. It is r²SCAN's mean of 3.84 eV, plus the 1.11 eV that HSE06 adds in 4 of the cells.\nIn r²SCAN the highest filled state lies 95% on O, with 26% in the two unmelted outer layers. In r²SCAN the lowest empty state lies 48% on Hf, 44% on O, with 60% in the two unmelted outer layers. A state's shares are as our DFT code divides it among the atoms, and another division would give other shares.\nEnergy to take in a cation from Al₂O₃ (space group 167, relaxed in r²SCAN in VASP) and Ga₂O₃ (space group 12, relaxed in r²SCAN in VASP): +0.38 ± 0.03 eV. It includes what the fast quench leaves in the glass.\nr²SCAN's root mean square force on the melted atoms was 0.18 eV/Å before it relaxed them. The largest force left in a cell has a median of 0.10 eV/Å, and is at most 1.15.", "run_times": ["melt and quench of 2 cells with the learned potential PET-MAD, 64 runs (164 atoms): 2,020 to 6,448 s each on 4 vCPUs (AMD EPYC, Intel Xeon).", "r²SCAN relaxation in our DFT code, 128 runs (164 atoms): 102 to 666 s each on 16 vCPUs (AMD EPYC, Intel Xeon).", "HSE06 single point in our DFT code, 4 runs (164 atoms): 408 to 1,128 s each on 16 vCPUs (AMD EPYC, Intel Xeon)."]}